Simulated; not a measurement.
{"formula": "LaAsO4", "space_group": "P2_1/c", "property": "lattice thermal conductivity", "of": {"temperature_K": 300}, "method": {"name": "the phonons' Boltzmann equation with three-phonon, four-phonon and isotope scattering, and wave-like tunnelling between branches, on forces from r²SCAN", "program": "The DFT code, phono3py 4.13 and FourPhonon 1.3, with our own scripts for the force constants", "known_error": "In our test of r²SCAN near 300 K on 44 crystals that are bonded in three dimensions, it lay typically 13% above single crystals' measured values and 50% above polycrystals', and one in ten was off by a factor of 2."}, "notes": ["The crystal is taken as perfectly ordered, and any mixing of its elements on one kind of site, as in a solid solution, would usually lower the conductivity, and greatly if their masses differ widely.", "The conductivity is a mean over directions, for the perfect lattice as it is at 0 K, whether or not that survives to this temperature.", "The force constants were fitted to the forces in 70 randomly displaced supercells, with Born charges found by perturbation theory with r²SCAN.", "The strongest bonds set the cubic forces' share, which says little of a loosely held atom.", "The carriers' medians are weighted by the heat that each mode carries, and that of the free path needn't be the product of the other two. These medians follow whichever modes still carry the heat, so more scattering can raise them.", "Branches are counted from the lowest at each wavevector.", "The phonons' mesh has 245 wavevectors, and a listed mode's share of the heat is that of all its equivalent wavevectors together. The modes nearest Γ also stand for the longer waves that the mesh misses, so their shares, and those of the lowest frequencies, depend on the mesh.", "Tunnelling between branches is in the conductivity, and is left out of the shares of the heat and of the medians.", "The grains' walls are taken to scatter every phonon. The values by axis within one grain have the bulk crystal's tunnelling.", "An element's sites are numbered in the order in which the structure lists them.", "Wavevectors q are in the reciprocal axes of the conventional cell.", "The remaining notes are on the crystal's structure and ground state.", "The gap in r²SCAN is typically 20 to 30% too narrow, by our tests."], "values": {"conductivity_W_per_m_K": 2.7, "conductivity_by_axis_W_per_m_K": {"a": 3.0, "b": 2.5, "c": 2.8}, "principal_conductivities_W_per_m_K": [2.4, 2.5, 3.1], "isotopically_pure_conductivity_W_per_m_K": 2.7, "conductivity_in_100_nm_grains_W_per_m_K": 2.2, "conductivity_by_axis_within_one_100_nm_grain_W_per_m_K": {"a": 2.6, "b": 2.1, "c": 2.3}, "frequency_below_which_heat_is_carried_in_100_nm_grains_cm-1": {"50%": 64, "90%": 354}, "percent_of_heat_by_the_lowest_three_branches_in_100_nm_grains": 58, "lattice_thermal_diffusivity_mm2_per_s": 1.2, "isochoric_heat_capacity_MJ_per_m3_K": 2.24, "heat_carriers": {"median_free_path_nm": 14, "median_speed_km_per_s": 2.4, "median_lifetime_ps": 5.3, "percent_of_heat_capacity_that_carries_half_the_heat": 1.1}, "frequency_below_which_heat_is_carried_cm-1": {"50%": 58, "90%": 241}, "percent_of_heat_by_frequency_cm-1": {"0 to 50": 40, "50 to 100": 34, "100 to 150": 9, "150 to 200": 5, "200 to 250": 2, "250 to 300": 1, "300 to 350": 1, "350 to 400": 2, "400 to 450": 2, "over 450": 4}, "percent_of_heat_by_branch": {"1": 25, "2": 22, "3": 18, "4": 3, "5": 2, "6": 2, "7 to 72": 28}, "modes_that_carry_the_most_heat": [{"branch": 3, "at": "q = (0, 1/7, 0)", "equivalent_wavevectors": 2, "frequency_cm-1": 38, "speed_km_per_s": 5.5, "lifetime_ps": 12, "percent_of_heat": 2.3}, {"branch": 3, "at": "q = (1/7, 1/7, 0)", "equivalent_wavevectors": 4, "frequency_cm-1": 54, "speed_km_per_s": 4.5, "lifetime_ps": 7.8, "percent_of_heat": 2.2}, {"branch": 3, "at": "q = (1/7, 0, 0)", "equivalent_wavevectors": 2, "frequency_cm-1": 47, "speed_km_per_s": 5.2, "lifetime_ps": 9.4, "percent_of_heat": 2.2}, {"branch": 2, "at": "q = (0, 1/7, 0)", "equivalent_wavevectors": 2, "frequency_cm-1": 20, "speed_km_per_s": 3.0, "lifetime_ps": 37, "percent_of_heat": 2.2}, {"branch": 3, "at": "q = (1/7, 0, −1/5)", "equivalent_wavevectors": 2, "frequency_cm-1": 47, "speed_km_per_s": 5.3, "lifetime_ps": 9.2, "percent_of_heat": 2.2}, {"branch": 1, "at": "q = (0, 1/7, 1/5)", "equivalent_wavevectors": 4, "frequency_cm-1": 29, "speed_km_per_s": 2.4, "lifetime_ps": 26, "percent_of_heat": 2.1}, {"branch": 1, "at": "q = (0, 0, 1/5)", "equivalent_wavevectors": 2, "frequency_cm-1": 25, "speed_km_per_s": 2.4, "lifetime_ps": 42, "percent_of_heat": 2.1}, {"branch": 3, "at": "q = (1/7, 1/7, −1/5)", "equivalent_wavevectors": 4, "frequency_cm-1": 58, "speed_km_per_s": 4.9, "lifetime_ps": 6.3, "percent_of_heat": 2.0}], "heat_capacity_weighted_anharmonic_linewidth_percent_of_frequency": 2.3, "cubic_forces_at_classical_thermal_displacements_percent_of_harmonic": 16, "four_phonon_percent_of_heat_carrying_phonons_scattering": 10, "tunnelling_percent_of_conductivity": 14}, "structure": {"cell": {"a": 6.777, "b": 7.234, "c": 8.448, "beta": 126.32}, "sites": [["La", "4e", 0.1829, 0.1544, 0.2823], ["As", "4e", 0.3094, 0.6632, 0.1958], ["O", "4e", 0.1067, 0.6597, 0.6103], ["O", "4e", 0.1791, 0.0019, 0.7471], ["O", "4e", 0.3416, 0.6086, 0.0174], ["O", "4e", 0.3986, 0.2142, 0.1195]], "relaxed_in": "r²SCAN", "starting_structure": "a calculated one from the Materials Project"}, "ground_state": {"method": "r²SCAN", "program": "dft", "energy_above_hull_meV_per_atom": 0, "magnetic_order": "none"}, "notes_on_the_results": {"notes": ["The direction of the lowest principal value lies 16° from the normal to a and b.", "The conductivity would be 10% higher without four-phonon scattering, and unchanged in the relaxation-time approximation.", "Our own correction for the longest sound waves, which phono3py's mesh samples poorly, gives 13% of the conductivity.", "Tunnelling isn't calculated again for the mean values without four-phonon scattering, with one isotope of each element and in grains, but is held at 0.37 W/(m K).", "By the fitted force constants, the lowest optical mode at Γ is 73 cm⁻¹, with 61% of its kinetic energy on La and 31% on O (14% on O4); and the lowest mode of the waves that double the cell, at q = (0, 0, 1/2), is 48 cm⁻¹, moving the atoms mostly along a, with 55% of its kinetic energy on La, 25% on O and 19% on As.", "A separate calculation of its harmonic spectrum, by frozen waves, found no imaginary mode at its own wavevectors."]}, "run_times": {"this_property": ["Drawing of randomly displaced supercells: 3 s on 4 vCPUs (Intel Xeon).", "r²SCAN single point, 74 runs: from 10 s (96 atoms, 2 k-points) to 49 s (120 atoms, 2×2×2 k-mesh) on 16 vCPUs (AMD EPYC), summing to 27 min.", "r²SCAN DFPT permittivity and Born charges with their ground state (24 atoms, 36 k-points, further k-points of its own for the field's response): 23 s on 16 vCPUs (AMD EPYC).", "phono3py and FourPhonon, phonon Boltzmann transport with three-phonon scattering and randomly sampled four-phonon processes, after a fit of force constants to given forces (24 atoms, 245 three-phonon q-points): 8.8 min on 16 vCPUs (AMD EPYC).", "Together these used 9.7 vCPU-hours."]}}